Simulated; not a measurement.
{"formula": "MgGa2SiN4", "space_group": "I-42m", "property": "point defect", "of": {"defect": "P on Si's site"}, "method": {"name": "r²SCAN supercell at one k-point, searched from several starting structures in PBEsol, corrected for its size, and set against HSE06's band edges", "program": "VASP 6.6.1, with our DFT code for the band edges and the permittivity, and pydefect 0.10.1 for the correction", "known_error": "Twenty donors' levels were 0.15 eV from measured ones on average, but the seven deeper than 0.1 eV were 0.4 off and the worst 1.4; formation energies were 0.5 eV off for Schottky and Frenkel pairs, nearly all in halides, and a like calculation of neutral oxygen vacancies was 0.8 eV off."}, "notes": ["Charges from +1 to −1 were calculated, in a supercell of 80 atoms whose images lie 9.6 Å apart. There, at one mean-value k-point, away from Γ, VASP relaxed ten defect structures with PBEsol, and then, with r²SCAN, the best at each charge that the defect held. A relaxation stops, often at its first step in the second functional, once it is predicted to gain under 4 meV more in the first or 8 meV in the second, and that gain is counted. One that runs out of steps may have up to 50 meV left. The size correction (after Kumagai and Oba) uses a static permittivity of 8.8 to 9.5 by axis.", "The remaining notes are on the crystal's structure and ground state.", "The gap in r²SCAN is typically 20 to 30% too narrow, by our tests."], "caution": "Some of these results are doubtful; see the notes after them.", "structure": {"cell": {"a": 4.538, "c": 8.505}, "sites": [["Mg", "2a", 0, 0, 0], ["Ga", "4d", 0, 0.5, 0.25], ["Si", "2b", 0, 0, 0.5], ["N", "8i", 0.2211, 0.2211, 0.3793]], "relaxed_in": "r²SCAN", "starting_structure": "a calculated one from the Alexandria database"}, "values": {"host_band_gap_eV": 4.19, "stable_charges": [1, 0], "transition_levels": [{"charges": "+1/0", "above_valence_band_eV": 4.15, "below_conduction_band_eV": 0.05, "kind": "shallow donor"}], "formation_energy_with_fermi_level_at_valence_band_top_eV": {"+1": -2.42, "0": 1.73}, "formation_energy_with_fermi_level_in_mid_gap_eV": -0.32, "growth_for_these_energies": {"favours_the_defect": "most", "chemical_potentials_from_elements_at_0_K_eV": {"P": -0.78, "Si": -1.97}, "in_equilibrium_with": ["the phases into which the crystal would decompose, in its place", "N₂ gas at 1000 K and 1 bar", "solid GaN from the Materials Project", "solid MgSiN₂ from the Materials Project", "solid GaP from the Materials Project", "solid Mg₂PN₃ from the Materials Project"]}}, "ground_state": {"method": "r²SCAN", "program": "our DFT code", "energy_above_hull_meV_per_atom": 29, "magnetic_order": "none"}, "notes_on_the_results": {"notes": ["Aligned by the mean electrostatic potential, HSE06's valence-band top lies 0.64 eV below r²SCAN's, and its conduction-band bottom 0.23 eV above r²SCAN's, whose gap is 3.32 eV with the supercell's settings. Unless it is said below, a deep level stays put while those edges move, so its depth changes by that edge's shift.", "The level (+1/0) is shallow: no deeper state of its electron was found by a search that began in PBEsol, and a hydrogen-like model with a calculated band mass of 0.28 free-electron masses binds it by roughly 0.047 eV.", "At a charge of +1, it has 4 N at 1.67 Å, where Si had 4 N at 1.75 Å.", "These energies put the crystal 29 meV per atom above its competing phases of other formulas, which is within the functional's error, so it is taken as level with them, which narrows the chemical potentials' range or fixes them.", "At a charge of −1 the extra electrons spread widely from each of the search's usual starting structures that settled in PBEsol, whose conduction band lies too low. So three distorted starting structures were relaxed again at a k-point where that band lies 0.91 eV higher. The lowest structure that kept those electrons localised was relaxed in r²SCAN at the usual k-point, and kept them there too.", "With the Fermi level at the valence-band top, the formation energy is 7.32 eV at a charge of −1. By these runs that charge is never stable, and in a larger cell the defect may not keep it.", "N₂ is taken as no richer than at 1000 K and 1 bar, and all else is at 0 K. With the Fermi level less than 2.42 eV above the valence-band top its energy is below zero, so it would form until it had pushed the Fermi level back.", "Only the nearest neighbours are listed, so longer bonds may be left out. HSE06 often makes so wide a gap too narrow, by a few tenths of an eV or, in the widest, by over 2 eV, so levels may lie further from one edge or both than is given, and one just inside the true gap may be missed. The edges' error also passes into the formation energies of charged states, and of those with a shallow or localised carrier."]}, "run_times": {"this_property": ["Our DFT code, r²SCAN single point (8 atoms, 5×5×5 k-mesh): 7 s on 4 vCPUs (AMD EPYC).", "Our DFT code, HSE06 single point with band energies (8 atoms, 75 k-points, bands at 3 k-points): 24 s on 16 vCPUs (AMD EPYC).", "Our DFT code, r²SCAN single point with band energies (8 atoms, 245 k-points, bands at 4 k-points): 8 s on 4 vCPUs (AMD EPYC).", "Our DFT code, r²SCAN DFPT Γ-point phonons, permittivity and Born charges with their ground state (8 atoms, 5×5×5 k-mesh, further k-points of its own for the field's response): 4 s on one H100 GPU.", "pydefect, finite-size charge corrections, 10 runs: 2 s each on 4 vCPUs (Intel Xeon), summing to 20 s.", "Its runs, timed or not, include those on the perfect crystal, and any on an element, but not those behind its hull of competing phases."]}}